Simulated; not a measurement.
{"fragment": "Ti(HBr)(NH2)Br", "formula": "TiH3NBr2", "face": "TiN(100)", "about": "Part of a network of reactions for the thermal atomic layer deposition of TiN on itself. The slab was cut from the crystal at rev-vdW-DF2's lattice (a = 4.230 Å), and is 6.4 Å thick, with its lowest 50% of atoms held and N and Ti outermost. In rev-vdW-DF2 it had the lowest surface energy of 6 endings with the film's own formula, of 6 low-index faces that aren't polar, each in its smallest cell. In rev-vdW-DF2's tests of this slab with Cl, CO and an adatom, a finer k-mesh than the energies' moved an energy of adsorption by up to 0.03 eV (1.4%), a wider cell (where the site was the same) by 0.010 eV (0.5%), and more held layers by 0.12 eV (6.2%), where the percentages are of those energies' mean size. Its low work function can bring the program's warning of density in the vacuum, but 7.5 Å more vacuum moved the energies of NH₃, NH₂ and Br by under 0.001 eV (0.1% of their binding). Vibrations are taken on a rigid slab, so by the reduced mass the stretch of a bond to one of its N, other than H's, can be a quarter or more too low.", "method": "Plane-wave PAW DFT. rev-vdW-DF2 made the structures and vibrations, from starts that learned potentials proposed, and r²SCAN+rVV10, optB88-vdW and RPBE are single points on those structures. optB88-vdW is close kin to rev-vdW-DF2, so their agreement shows little, and RPBE has no dispersion, so it binds large fragments too weakly. A star marks what is adsorbed. Each fragment is alone in its cell on a clean face, where a film that grows is crowded and rough. Energies are electronic, with no zero-point energy unless they say so. The slab is Ti48N48, with its lowest 48 atoms held, in a cell of 1.07 nm² by 25 Å, with a dipole correction. Its k-mesh is 2×2 shifted for structures and 3×3 for energies, which are extrapolated from a Gaussian smearing of 0.2 eV. Each energy had a search for lower electronic states. rev-vdW-DF2's also tested for a magnet, and the other methods have spin only where it found one. Free molecules and solids were relaxed in rev-vdW-DF2 too, in cells and meshes of their own, and each method has one cutoff for them and the slab. Atoms count as bonded within 1.22 times the sum of their covalent radii plus 0.1 Å, and hollows of different stacking aren't told apart. Wavenumbers are with the slab held still, so by the reduced mass the stretch of a bond to one of its atoms is too low, by up to about half where that atom is much the lighter.", "search": "The learned potential PET-MAD relaxed 112 starts, which were made by docking it at random sites. It then tried 64 changes to the lowest. Another learned potential relaxed 144 more starts. DFT relaxed 4 of the proposed structures.", "known_errors": ["Against 9 binding energies of H, O and small molecules on Ru, Rh and Ir, derived from measurements, the mean absolute error was 0.33 eV (29% of the mean size) in rev-vdW-DF2, 0.49 (43%) in r²SCAN+rVV10, 0.33 (29%) in optB88-vdW and 0.29 (25%) in RPBE. In rev-vdW-DF2, all of them were too strong. RPBE's error is mostly that of NH₃ and two alkanes, which it binds too weakly or not at all. In rev-vdW-DF2, 7 differences between them of over 0.2 eV (0.61 on average) were 25% off, and 100% had the right sign. So rev-vdW-DF2 missed our pass mark (0.2 eV and 25%, with differences under 50% off and 85% right in sign). Trends between faces are barely tested. No measured case had a halogen, a precursor or a large ligand, or was on Mo or a compound.", "In all 26 whole reactions that were checked against tabulated enthalpies (of metal halides, carbonyls and RuO₄), all four methods put the way from the gaseous precursor to the film too far uphill, by a mean 1.6 to 1.9 eV a molecule (47% to 57% of the mean size). Their spread doesn't show this error, and how it's shared among the steps is unknown.", "A random 75 early fragments were searched again, about three times as hard and from another seed. In rev-vdW-DF2 that found a state over 0.1 eV lower (3% of a mean formation energy) in 6 of them, by at most 0.8 eV. The larger ones among them had had about 50 to 65 starts on PET-MAD, where later ones have 112."], "first_starts_that_became_something_else_on_PET-MAD": {"Ti(NH2)Br2* + H*": 83, "Ti(NH2)Br* + HBr*": 4, "TiH(NH2)Br2*": 1, "Ti(NH3)Br2*": 1}, "formation_energy_eV": {"reaction": "Ti(solid) + 2 HBr(g) + NH3(g) → Ti(HBr)(NH2)Br* + H2(g)", "rev-vdW-DF2": -3.34, "r²SCAN+rVV10": -3.7, "optB88-vdW": -3.63, "RPBE": -1.92, "range": "1.78 eV, 57% of their mean size (0.36 eV without RPBE)", "signs": "agree"}, "in_rev-vdW-DF2": {"bonded": "Ti to 1 N and 4 Ti; Br to 1 Ti; N to 1 Ti", "bonds_to_the_slab_Å": {"Ti1–N(s)": [1.92], "Ti1–Ti(s)": [2.78, 2.92, 3.04, 3.26], "Br4–Ti(s)": [2.81], "N5–Ti(s)": [2.22]}, "own_bonds_Å": {"Ti1–Br2": 2.61, "Br2–H3": 1.56, "Ti1–Br4": 2.49, "Ti1–N5": 2.03, "N5–H6": 1.02, "N5–H7": 1.02}, "bader_charge_e": -0.13, "bader_charges_e": {"Ti1": 1.39, "Br2": -0.28, "H3": 0.0, "Br4": -0.66, "N5": -1.27, "H6": 0.34, "H7": 0.35}, "work_function_eV": {"clean": 3.17, "with_it": 3.51}, "d_band_centre_of_the_bonded_atoms_when_clean_eV": 0.79, "largest_move_of_a_slab_atom_Å": 0.15, "wavenumbers_cm-1": "33 44 50 70 93 109 161 165 244 294 302 346 441 508 538 588 634 1470 1555 3357 3445", "poses_and_their_eV_above_it_on_the_structures_mesh": [["Ti to 1 N and 4 Ti; Br to 1 Ti; N to 1 Ti", 0.0], ["Ti to 1 N and 4 Ti; Br to 1 Ti; N to 1 Ti", 0.17]], "structure_Å": "Ti1 0.00 0.00 1.95; Br2 2.27 0.20 3.22; H3 2.36 -0.04 4.76; Br4 -0.93 2.17 2.74; N5 -0.04 -2.01 2.19; H6 0.72 -2.44 2.71; H7 -0.91 -2.49 2.45; Ti(s) -0.77 2.15 -0.06; Ti(s) 1.84 0.44 -0.09; Ti(s) -2.49 -0.43 -0.12; Ti(s) 0.10 -2.16 -0.02; N(s) -0.32 0.01 0.05"}, "doubts": ["Some of these results are doubtful; see the notes after them."], "notes_on_the_results": {"doubts": ["In DFT 1 of its 4 starts didn't stay whole, and the lowest of those became Ti(NH2)Br2* + H*, so this minimum may be a high and short-lived one, whose energy is no guide to how strongly the face binds it."]}, "run_times": ["a search for a fragment's poses with the learned potential PET-MAD (103 atoms): 470 s on 16 vCPUs (AMD EPYC).", "relaxations with a learned potential, and not DFT (103 atoms): 24 s on one shared H100.", "rev-vdW-DF2 relaxation of a slab, 5 runs (96 to 103 atoms): 72 to 459 s each on 16 vCPUs (AMD EPYC, Intel Xeon).", "rev-vdW-DF2 single point on a slab, with a search for lower electronic states, 3 runs (96 to 103 atoms): 53 to 1,040 s each on 16 vCPUs (AMD EPYC, Intel Xeon).", "r²SCAN+rVV10 single point on a slab, with a search for lower electronic states, 2 runs (96 to 103 atoms): 141 to 168 s each on 16 vCPUs (AMD EPYC).", "optB88-vdW single point on a slab, with a search for lower electronic states, 2 runs (96 to 103 atoms): 53 to 68 s each on 16 vCPUs (AMD EPYC).", "RPBE single point on a slab, with a search for lower electronic states, 2 runs (96 to 103 atoms): 105 to 125 s each on 16 vCPUs (AMD EPYC, Intel Xeon).", "rev-vdW-DF2 force constants of an adsorbate by finite differences in the DFT code, 2 runs (103 atoms): 236 to 561 s each on 16 vCPUs (AMD EPYC, Intel Xeon)."]}